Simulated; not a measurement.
{"formula": "NaCaMgCrSi4O12", "space_group": "C2", "property": "band gap", "method": {"name": "HSE06, without phonons or spin–orbit coupling", "program": "dft", "known_error": "In our tests on 44 magnetic insulators of 3d metals, HSE06 missed the measured gap, mostly an edge of absorption, by 0.7 eV on average, and was usually too wide."}, "notes": ["The least direct gap is taken within one spin.", "HSE06's band edges were sought on its k-mesh, at points where the ground state's bands lie at or near their edges, and where its own levels pointed to a narrower gap. So a place that symmetry doesn't fix is usually taken from those bands, and is only rough.", "Excitations within a partly filled d shell can absorb light far below this gap.", "Coordinates of k are in the reciprocal axes of the conventional cell.", "The remaining notes are on the crystal's structure and ground state.", "r²SCAN+U can choose the wrong magnetic order, or give one to a crystal that really has none."], "caution": "The crystal's structure or ground state is in some doubt; see the notes after the results.", "structure": {"cell": {"a": 9.661, "b": 8.807, "c": 5.269, "beta": 106.7}, "sites": [["Na", "2a", 0, 0.0006, 0], ["Ca", "2b", 0, 0.6016, 0.5], ["Mg", "2a", 0, 0.3891, 0], ["Cr", "2b", 0, 0.2054, 0.5], ["Si", "4c", 0.2093, 0.8916, 0.5144], ["Si", "4c", 0.2117, 0.7065, 0.022], ["O", "4c", 0.1142, 0.2158, 0.8787], ["O", "4c", 0.1155, 0.3814, 0.4013], ["O", "4c", 0.1383, 0.5462, 0.9343], ["O", "4c", 0.1395, 0.0556, 0.4402], ["O", "4c", 0.1446, 0.7822, 0.2498], ["O", "4c", 0.1513, 0.8115, 0.7475]], "relaxed_in": "r²SCAN+U (U = 1 eV on Cr)", "starting_structure": "a calculated one from the Materials Project"}, "values": {"band_gap_eV": 5.13, "gap_type": "indirect, but nearly direct", "valence_top_at": "near k = (0, 0.57, 0)", "conduction_bottom_at": "Γ", "least_direct_gap_eV": 5.14, "least_direct_gap_at": "Γ", "sizes_of_the_largest_moments_within_atomic_spheres_μB": {"Cr": 2.47}}, "ground_state": {"method": "r²SCAN+U", "program": "dft", "energy_above_hull_meV_per_atom": 0, "band_gap_eV": 3.54, "magnetic_order": "ferromagnetic", "kind_of_order_is_decided_in_this_method": false}, "notes_on_the_results": {"notes": ["Both edges belong to the majority spin.", "The remaining notes are on the crystal's structure and ground state.", "The magnetic order is undecided, since the lowest states are too close to rank with confidence.", "The gap depends on the order: in r²SCAN+U and on the same k-points, another state, with opposed spins and no net moment, has a gap that is 0.06 eV wider."]}, "run_times": {"this_property": ["HSE06 single point with band energies (20 atoms, 30 k-points, bands at 8 k-points, spin-polarised): 63 s on 16 vCPUs (Intel Xeon)."]}}